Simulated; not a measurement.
{"formula": "La3O3S", "space_group": "R-3", "property": "quasiparticle band gap", "method": {"name": "G₀W₀ from r²SCAN, without phonons or spin–orbit coupling, but for the values that name the coupling", "program": "dft", "known_error": "In our tests on 25 oxides such as SnO₂, CaO and LaAlO₃, G₀W₀ from r²SCAN missed 12 measured band gaps by 0.4 eV on average, either way, and lay 0.3 above 13 edges of absorption."}, "notes": ["For the gap with spin–orbit coupling, each band edge is moved as the coupling moves it in r²SCAN.", "The DFT code gives the quasiparticle levels, and our own scripts extrapolate them in plane waves and k-points and interpolate them onto a denser mesh of k-points.", "Coordinates of k are in the reciprocal axes of the conventional cell."], "structure": {"cell": {"a": 7.016, "c": 20.788}, "sites": [["La", "18f", 0.0003, 0.3334, 0.26], ["O", "18f", 0.0007, 0.6684, 0.6235], ["S", "6c", 0, 0, 0.1667]], "relaxed_in": "r²SCAN", "starting_structure": "a calculated one from the Alexandria database"}, "values": {"band_gap_eV": 1.13, "gap_type": "indirect", "valence_top_at": "near k = (0.34, −0.01, 1.43)", "conduction_bottom_at": "zone-boundary point k = (0, 0, 1.5)", "least_direct_gap_eV": 1.32, "least_direct_gap_at": "zone-boundary point k = (0, 0, 1.5)", "numerical_error_eV": 0.1, "quasiparticle_weight_at_valence_top": 0.69, "quasiparticle_weight_at_conduction_bottom": 0.75, "gap_between_the_same_states_in_r²SCAN_eV": 0.41, "gap_between_the_same_states_with_bare_exchange_eV": 5.8, "band_gap_with_spin_orbit_eV": 1.14, "least_direct_gap_with_spin_orbit_eV": 1.33}, "ground_state": {"method": "r²SCAN", "program": "dft", "energy_above_hull_meV_per_atom": 20, "band_gap_eV": 0.41, "magnetic_order": "none"}, "notes_on_the_results": {"notes": ["On 50 k-points, with the screening and the empty bands cut off at 100 eV, G₀W₀'s gap is an unconverged 1.24 eV. Extrapolating the mesh, from 16 and 50 points, changes that by 0.00 eV. Extrapolating the basis, by runs with harder PAW files and cutoffs of up to 260 eV on a coarser mesh, and by a remainder that is fitted to higher cutoffs in small cells, changes it by −0.11 eV. An edge lies between the mesh's points, where the correction is interpolated. The numerical error is about ±0.10 eV, mostly from carrying the basis's effect from the coarser mesh to the edge states.", "Spin–orbit coupling changes r²SCAN's gap by under 0.02 eV."]}, "run_times": {"this_property": ["G₀W₀@r²SCAN quasiparticle energies with their ground state, 4 runs (14 atoms): from 32 s (4 k-points, 728 bands, 100 eV screening cutoff) to 72 s (16 k-points, 728 bands, 100 eV screening cutoff) on 4 vCPUs (Intel Xeon), summing to 3.9 min.", "G₀W₀@r²SCAN quasiparticle energies with their ground state, 2 runs (14 atoms): 83 s (4 k-points, 2,869 bands, 260 eV screening cutoff) and 94 s (50 k-points, 728 bands, 100 eV screening cutoff) on 16 vCPUs.", "r²SCAN single point with band energies, 2 runs (14 atoms, 98 k-points): 10 s (bands at 8 k-points) and 29 s (bands at 2 k-points) on 4 vCPUs.", "r²SCAN+SOC single point with band energies (14 atoms, 4×4×4 k-mesh, with a search for the band edges over many further k-points): 13 s on 16 vCPUs (AMD EPYC).", "Together these used 69 vCPU-minutes."]}}